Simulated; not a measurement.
{"material": "amorphous Si₆₃La₃₇ oxynitride with 22% N", "nominal_atomic_percent": {"La": 14.04, "N": 13.65, "O": 48.4, "Si": 23.91}, "how_its_cells_were_made": "The learned potential PET-MAD-S 1.6 cooled 6 melts of about 101 atoms (starting temperature 3700 to 4300 K) at 81 to 95 K/ps, with its pressure corrected to DFT's, to 45% of their starting temperature, and then to 300 K in a few ps. VASP, in r²SCAN+rVV10 without spin, then relaxed each glass's atoms and volume at 0 K. Springs kept the hot anions from pairing. So fast a quench leaves more disorder than a real glass has, and the composition may really crystallise or unmix.", "cells": 6, "density": {"method": "The volume that VASP's r²SCAN+rVV10 gave after the learned potential's quench.", "known_error": "It was 4% from the measured density (root mean square) in 45 oxide glasses and dense films.", "g_per_cm3": 4.34}, "thermal_conductivity": {"method": "Calculated by the harmonic theory of Allen and Feldman, in r²SCAN+rVV10 without spin, by our plane-wave PAW DFT code. That relaxed each cell's atoms again at its volume, to 0.003 eV/Å, and found its force constants by perturbation theory, at 500 eV and Γ. They were interpolated to 4×4×4 wavevectors, with the long-ranged forces of the Born charges. A mode's diffusivity sums its couplings to the others by the heat flux, and we gave that sum's delta function a Gaussian's standard deviation of 1.3 meV, which is four spacings of the lower half of the modes. The modes have Bose–Einstein statistics, and the structure is frozen at every temperature. Anharmonicity, the long free paths of sound waves, any electrons' heat and a film's interfaces are left out.", "known_error": "It usually reads low, and it failed its check on films. For about 55 bulk oxide glasses at room temperature, it gave a median 0.8 of the measured value, and 0.65 to 1.1 for eight in ten. About a quarter of those were measured as diffusivities, which we multiplied by our own heat capacities. For 19 oxide and nitride films the median was 0.8 too, but that range was 0.5 to 1.6, and it predicted the changes between one laboratory's films no better than assuming none. In–Zn and In–Ga–Zn oxides read 0.45 to 0.75, and no oxide of Hf or Zr could be checked. Other temperatures are nearly unchecked, and the cold values can be much lower still, as Si₃N₄'s was at 100 K.", "numerical_tests": "In tests on three to fourteen oxide cells each, other k-points, a higher cutoff or HSE06 moved the value at 300 K by under 2%. Twice the atoms moved Al₂O₃'s by 2%, and SiO₂'s by −1 ± 8%. VASP's force constants, with our own sum, agreed within 3% in two cells.", "at_300_k_w_per_m_k": 0.68, "its_standard_error_over_the_cells": 0.006, "by_cell_at_300_k_w_per_m_k": {"1": 0.674, "2": 0.689, "3": 0.704, "4": 0.663, "5": 0.685, "6": 0.668}, "thermal_diffusivity_at_300_k_mm2_per_s": 0.339, "by_temperature_w_per_m_k": {"100 K": 0.35, "150 K": 0.477, "200 K": 0.567, "250 K": 0.632, "300 K": 0.68, "400 K": 0.746, "500 K": 0.786, "600 K": 0.812}}, "minimum_thermal_conductivity": {"method": "Cahill and Pohl's formula, for comparison, with the speeds of sound from Voigt's averages of VASP's r²SCAN+rVV10 elastic constants. For those a learned potential proposed how the ions follow a strain.", "known_error": "For about 75 oxides and nitrides, the value at 300 K was a median 1.0 times the measured one, and 0.7 to 1.6 for eight in ten. Such cells' Young's moduli average about a fifth under the measured ones, so the speeds are probably a tenth low.", "longitudinal_and_transverse_speeds_km_per_s": [5.38, 2.98], "at_300_k_w_per_m_k": 0.97, "at_high_temperature_w_per_m_k": 1.1}, "thermodynamics": {"method": "Our harmonic sums over the same r²SCAN+rVV10 modes of our DFT code, at constant volume.", "known_error": "They weren't checked against measurements. They leave out anharmonicity, expansion, the glass transition and the configurational entropy.", "heat_capacity_j_per_g_k": {"100 K": 0.191, "150 K": 0.282, "200 K": 0.355, "250 K": 0.414, "300 K": 0.462, "400 K": 0.532, "500 K": 0.577, "600 K": 0.607}, "vibrational_entropy_at_300_k_j_per_k_and_mole_of_atoms": 17.5, "zero_point_energy_mev_per_atom": 87.4}, "vibrations": {"method": "Our sums over the same harmonic r²SCAN+rVV10 modes and Allen–Feldman diffusivities of our DFT code, with the cells pooled. A participation ratio is 1 where all atoms share a mode's energy equally.", "known_error": "They weren't checked against measurements. In four cells of various glasses, VASP's wavenumbers agreed within about 5 cm⁻¹ (root mean square). So small a cell describes the lowest band poorly, and overstates a localised mode's participation ratio.", "columns": ["per cent of the modes", "their mean diffusivity in mm²/s", "per cent of the conductivity at 300 K", "their mean participation ratio at Γ", "per cent of the infrared intensity at Γ, by the Born charges of every cell"], "by_wavenumber_per_cm": {"0 to 100": [9.0, 0.546, 21.7, 0.17, 1.3], "100 to 200": [16.0, 0.397, 26.9, 0.33, 6.8], "200 to 300": [13.1, 0.326, 16.9, 0.41, 5.6], "300 to 400": [11.8, 0.319, 13.4, 0.4, 5.2], "400 to 500": [11.7, 0.305, 10.9, 0.42, 10.4], "500 to 600": [7.6, 0.235, 4.7, 0.34, 6.3], "600 to 700": [4.5, 0.139, 1.3, 0.23, 3.5], "700 to 800": [4.9, 0.119, 1.0, 0.18, 6.5], "800 to 900": [6.2, 0.111, 0.9, 0.12, 17.2], "900 to 1000": [7.7, 0.173, 1.3, 0.17, 19.9], "1000 to 1100": [5.3, 0.219, 0.9, 0.13, 13.2], "1100 to 1200": [2.1, 0.115, 0.1, 0.05, 3.6], "1200 to 1300": [0.1, 0.043, 0.0, 0.02, 0.5]}}, "dielectric_response": {"method": "Perturbation theory in r²SCAN+rVV10 by our DFT code, on a shifted 2×2×2 mesh, with the ions' part from the harmonic modes at Γ. One soft mode can dominate that part in a cell, so these are medians over every cell.", "known_error": "These weren't themselves checked against measurements. In 356 oxide cells both constants were a median 2% above those of a method in VASP, whose static constant erred by about 25% against measured oxides. That one was 1.6 to 1.8 times too high for five of nine films with much La or Zr, and only 0.4 to 0.6 of the four highest measured constants, those of Nb₂O₅, SrTa₂O₆, LaLuO₃ and a bismuth borate.", "electronic_dielectric_constant": 3.48, "static_dielectric_constant": 13.5, "mean_born_charges_e": {"La": 4.03, "N": -2.41, "O": -2.08, "Si": 3.2}}, "run_times": ["r²SCAN+rVV10 relaxation, perturbation theory with a field and Allen–Feldman sums in our DFT code, 6 runs (100 to 103 atoms): 465 to 563 s each on 16 vCPUs (AMD EPYC)."]}